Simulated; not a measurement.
{"material": "amorphous C₃₈H₃₃Si₂₉ at 2.379 g/cm³", "family": "covalent amorphous films", "design": {"base": "C", "second": "Si", "second_percent": 29, "third": "H", "third_percent": 33, "fourth": null, "fourth_percent": 0, "packing": 102}, "nominal_atomic_percent": {"C": 38.0, "H": 33.0, "Si": 29.0}, "method": "One cell of this glass, which learned potentials quenched from the melt and DFT then relaxed. One cell's values scatter about the glass's. Springs hindered gas molecules from forming while it was hot, and where there is Si they also hinder any O from bonding to C or H. The density is an input. So fast a quench leaves far more dangling bonds than a real film has, and the composition may really crystallise or unmix. VASP then calculated the cells in r²SCAN+rVV10 at one k-point, without spin. A cell counts as relaxed if no force is over 0.15 eV/Å. A learned potential proposes how the ions follow a strain or a field, and directions in which it slides are pinned. That can leave one cell's modulus a fifth too high. The moduli are Voigt's averages, an upper bound. Neighbours are counted within 0.4 Å of the sum of their covalent radii but not across four-membered rings, and their means are over the atoms other than hydrogen. The mean bond length averages each kind of bond's median, and leaves out bonds to hydrogen. The formation energy is from the elements' crystals and molecules, whose runs had their own cutoff and k-meshes, with no correction. The electrons' responses are plain r²SCAN's. The spectrum is of independent electrons on a finer mesh, with the empty bands raised by HSE06's shift. The index is at 633 nm, from ε∞ in a finite field, with that spectrum's dispersion. A defect's absorption can pull a cell's index below √ε∞.", "check_against_measurements": {"summary": "Against measurements on deposited films, at their measured densities, this method's mean error, and its root-mean-square error in a change, were: Young's modulus 15% high and 31% (9 cases, and 4 with no value); index 31% high and 76% (10 cases, and 7 with no value); dielectric constant κ 4% low and 23% (13 cases, and 1 with no value). Over amorphous materials of all sorts, they were 1% high and 2% for 50 bond lengths, and 1% high and 13% for 53 coordination numbers. The index did no better than predicting no change. No formation energy or thermal conductivity was compared.", "properties": {"Young's modulus": {"bar": "missed, with an error in a change of 31%, against a bar of 22% and 143% for predicting no change", "least_change_taken_as_resolved": "37%"}, "dielectric constant κ": {"bar": "missed, with an error in a change of 23%, against a bar of 15% and 40% for predicting no change", "least_change_taken_as_resolved": "27%"}, "mean bond length": {"bar": "missed, with an error in a change of 2.7% among films, against a bar of 2% and 22% for predicting no change", "least_change_taken_as_resolved": "4%"}, "mean coordination number": {"bar": "missed, with an error in a change of 13% (15% among films), against a bar of 10% and 69% for predicting no change", "least_change_taken_as_resolved": "17%"}}, "failed": {"refractive index": "an error in a change of 76%, against a bar of 3.5% and 18% for predicting no change"}}, "atoms_in_the_cell": {"C": 48, "H": 42, "Si": 37}, "density_g_per_cm3": 2.379, "youngs_modulus_gpa": 200.455, "mean_coordination": 3.976, "mean_bond_length_angstrom": 1.869, "formation_energy_ev_per_atom": -0.002, "pressure_gpa": 1.457, "bulk_modulus_gpa": 115.739, "shear_modulus_gpa": 82.741, "failures": [], "structure_from_the_learned_potential": {"cubic_cell_side_angstrom": 10.499, "positions_angstrom": {"C": [[7.474, 5.807, 3.644], [10.448, 7.198, 10.108], [4.063, 0.033, 6.319], [6.587, 9.272, 6.463], [8.007, 8.546, 0.532], [4.131, 7.485, 7.348], [2.371, 7.022, 2.784], [5.042, 7.894, 1.444], [1.441, 1.92, 1.515], [6.077, 10.07, 9.627], [7.303, 1.016, 0.919], [7.915, 7.947, 8.328], [1.742, 7.702, 5.524], [7.729, 1.755, 4.349], [7.387, 9.072, 3.185], [1.953, 9.366, 1.269], [1.618, 4.21, 9.414], [2.88, 6.793, 10.286], [6.784, 7.074, 9.076], [0.709, 4.907, 1.335], [3.597, 3.968, 0.971], [0.035, 5.238, 4.478], [6.278, 0.871, 10.407], [5.017, 0.244, 3.153], [9.043, 7.852, 5.31], [9.316, 5.388, 8.429], [5.127, 6.283, 1.619], [4.5, 8.165, 4.468], [7.308, 3.438, 8.572], [4.002, 2.727, 7.658], [4.702, 4.97, 8.922], [9.872, 7.352, 2.424], [1.168, 0.391, 4.87], [0.871, 0.497, 9.398], [10.306, 3.11, 7.062], [2.269, 5.07, 6.726], [9.057, 3.296, 2.627], [8.371, 0.9, 8.044], [9.83, 0.028, 1.744], [4.26, 0.889, 1.966], [2.324, 10.419, 3.969], [6.116, 3.476, 2.289], [4.464, 6.624, 4.61], [6.675, 6.111, 6.511], [8.132, 5.361, 0.693], [5.29, 1.955, 10.144], [7.887, 3.033, 5.235], [9.666, 2.778, 10.229]], "H": [[3.812, 2.167, 4.581], [0.303, 2.132, 7.02], [1.658, 8.415, 6.35], [9.009, 5.137, 7.416], [4.121, 2.801, 6.577], [4.511, 0.302, 1.081], [10.404, 8.135, 7.634], [5.11, 10.166, 9.13], [3.064, 0.082, 6.754], [0.673, 10.079, 5.405], [1.749, 8.346, 8.339], [3.433, 4.509, 3.467], [3.572, 1.764, 7.897], [8.632, 1.139, 4.409], [0.384, 0.92, 4.325], [0.542, 9.123, 3.636], [5.641, 3.555, 3.277], [1.958, 0.435, 9.471], [0.509, 10.004, 9.132], [6.871, 3.411, 5.349], [0.672, 1.144, 8.551], [6.93, 1.161, 4.782], [1.512, 1.093, 5.63], [7.522, 9.694, 4.07], [0.421, 8.16, 10.307], [1.616, 3.035, 4.988], [9.333, 8.908, 5.332], [4.726, 0.636, 6.927], [5.459, 4.316, 4.934], [5.977, 0.732, 3.279], [0.987, 2.308, 2.433], [3.594, 9.21, 9.396], [9.916, 0.64, 2.648], [7.404, 5.349, 6.787], [8.451, 8.935, 10.112], [6.812, 10.011, 5.696], [4.366, 1.463, 9.817], [0.035, 6.235, 6.825], [1.71, 9.604, 0.24], [1.598, 5.725, 7.306], [9.397, 0.531, 7.954], [9.857, 2.648, 2.989]], "Si": [[1.921, 3.573, 0.75], [0.106, 1.254, 0.448], [7.498, 2.294, 2.464], [5.493, 6.366, 7.954], [3.046, 4.234, 8.2], [0.075, 6.817, 5.498], [2.461, 0.47, 2.147], [5.503, 8.912, 3.038], [8.119, 2.03, 9.59], [4.744, 2.66, 1.313], [8.412, 2.65, 7.048], [4.807, 8.859, 6.213], [10.436, 3.844, 8.78], [0.321, 9.0, 2.201], [0.708, 6.042, 2.797], [7.287, 9.802, 8.119], [3.81, 5.867, 3.051], [6.022, 5.692, 4.889], [8.785, 4.436, 4.105], [3.167, 6.529, 6.018], [2.606, 8.47, 4.088], [3.066, 7.885, 1.263], [7.722, 5.261, 9.368], [9.618, 7.233, 8.505], [7.621, 7.724, 6.501], [3.083, 7.947, 8.815], [6.716, 5.269, 1.977], [8.099, 9.946, 1.638], [6.274, 8.31, 10.489], [9.514, 4.116, 1.07], [1.259, 5.883, 10.317], [8.397, 7.509, 3.594], [5.457, 3.245, 8.747], [4.184, 5.461, 0.16], [9.048, 7.038, 0.825], [0.936, 4.101, 5.742], [3.889, 0.678, 4.579]]}}, "structure_relaxed_by_dft": {"cubic_cell_side_angstrom": 10.499, "positions_angstrom": {"C": [[7.468, 5.797, 3.641], [10.455, 7.189, 10.117], [4.044, 0.042, 6.303], [6.554, 9.263, 6.472], [8.002, 8.522, 0.578], [4.107, 7.48, 7.336], [2.365, 7.009, 2.776], [5.031, 7.888, 1.445], [1.43, 1.902, 1.472], [6.152, 10.106, 9.65], [7.227, 0.927, 1.15], [7.932, 7.964, 8.341], [1.736, 7.706, 5.516], [7.72, 1.747, 4.385], [7.361, 9.018, 3.252], [1.942, 9.352, 1.24], [1.597, 4.191, 9.419], [2.887, 6.771, 10.279], [6.772, 7.101, 9.062], [0.708, 4.882, 1.336], [3.608, 3.929, 0.944], [0.032, 5.233, 4.497], [6.449, 0.919, 10.458], [5.015, 0.231, 3.135], [9.042, 7.838, 5.331], [9.321, 5.412, 8.415], [5.13, 6.268, 1.615], [4.476, 8.156, 4.469], [7.322, 3.503, 8.478], [3.999, 2.695, 7.687], [4.709, 4.974, 8.907], [9.866, 7.329, 2.439], [1.142, 0.421, 4.816], [0.839, 0.491, 9.367], [10.308, 3.112, 7.041], [2.277, 5.046, 6.728], [9.07, 3.295, 2.637], [8.35, 0.932, 7.962], [9.806, 0.021, 1.758], [4.273, 0.874, 1.926], [2.318, 10.442, 3.934], [6.127, 3.473, 2.321], [4.452, 6.602, 4.608], [6.671, 6.116, 6.507], [8.12, 5.35, 0.682], [5.423, 2.034, 10.159], [7.883, 3.062, 5.223], [9.604, 2.752, 10.224]], "H": [[3.834, 2.196, 4.547], [0.303, 2.129, 7.016], [1.641, 8.411, 6.355], [9.019, 5.18, 7.391], [4.067, 2.752, 6.596], [4.548, 0.292, 1.037], [10.408, 8.213, 7.654], [5.162, 10.263, 9.21], [3.042, 0.116, 6.741], [0.512, 10.096, 5.169], [1.75, 8.365, 8.369], [3.414, 4.481, 3.462], [3.602, 1.726, 7.97], [8.613, 1.11, 4.473], [0.483, 1.132, 4.305], [0.595, 9.083, 3.619], [5.637, 3.571, 3.302], [1.928, 0.436, 9.468], [0.484, 9.999, 9.069], [6.864, 3.447, 5.329], [0.653, 1.166, 8.534], [6.891, 1.187, 4.824], [1.487, 0.944, 5.715], [7.487, 9.635, 4.143], [0.429, 8.147, 10.349], [1.639, 3.017, 4.991], [9.324, 8.902, 5.336], [4.725, 0.622, 6.921], [5.457, 4.306, 4.946], [5.985, 0.702, 3.255], [0.973, 2.283, 2.396], [3.653, 9.198, 9.409], [9.927, 0.645, 2.654], [7.402, 5.348, 6.768], [8.444, 8.93, 10.162], [6.745, 10.011, 5.702], [4.527, 1.474, 9.848], [0.084, 6.285, 6.862], [1.724, 9.577, 0.201], [1.604, 5.701, 7.318], [9.379, 0.558, 7.9], [9.897, 2.671, 2.995]], "Si": [[1.925, 3.554, 0.725], [0.069, 1.235, 0.431], [7.507, 2.292, 2.538], [5.484, 6.38, 7.938], [3.042, 4.214, 8.213], [0.082, 6.823, 5.515], [2.459, 0.463, 2.1], [5.48, 8.886, 3.048], [8.086, 2.1, 9.443], [4.776, 2.66, 1.318], [8.424, 2.686, 6.989], [4.772, 8.853, 6.211], [10.416, 3.848, 8.766], [0.32, 8.982, 2.184], [0.709, 6.02, 2.801], [7.274, 9.82, 8.111], [3.803, 5.847, 3.047], [6.018, 5.687, 4.89], [8.786, 4.446, 4.097], [3.154, 6.518, 6.015], [2.593, 8.474, 4.074], [3.059, 7.868, 1.253], [7.718, 5.282, 9.348], [9.643, 7.26, 8.508], [7.613, 7.728, 6.514], [3.091, 7.949, 8.825], [6.712, 5.265, 1.978], [8.079, 9.876, 1.745], [6.273, 8.329, 10.491], [9.503, 4.102, 1.066], [1.264, 5.871, 10.324], [8.396, 7.478, 3.619], [5.479, 3.263, 8.719], [4.189, 5.44, 0.15], [9.046, 7.02, 0.834], [0.943, 4.083, 5.745], [3.89, 0.699, 4.563]]}}, "run_times": ["melt and quenches on learned NEPs in LAMMPS, and an anneal on PET-MAD-S 1.6, 6 runs (127 to 132 atoms): 7,314 to 7,699 s each on 4 vCPUs (AMD EPYC).", "r²SCAN+rVV10 relaxation in VASP, 6 runs (127 to 132 atoms): 287 to 860 s each on 16 vCPUs (AMD EPYC).", "r²SCAN response to a field in VASP, with no result: 118 s on 16 vCPUs (AMD EPYC).", "r²SCAN+rVV10 elastic constants in VASP, 6 runs (127 to 132 atoms): 665 to 1,315 s each on 16 vCPUs (AMD EPYC, Intel Xeon).", "HSE06 levels in VASP, 4 runs (127 to 132 atoms): 69 to 365 s each on 16 vCPUs (Intel Xeon).", "r²SCAN optical spectrum in VASP, 4 runs (127 to 132 atoms): 263 to 698 s each on 16 vCPUs (AMD EPYC, Intel Xeon).", "r²SCAN response to a field in VASP, 3 runs (127 to 132 atoms): 691 to 896 s each on 16 vCPUs (AMD EPYC, Intel Xeon).", "r²SCAN+rVV10 force constants in VASP, 3 runs (127 to 132 atoms): 355 to 555 s each on 16 vCPUs (AMD EPYC, Intel Xeon)."]}